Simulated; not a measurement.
{"formula": "Nb5Ge3", "space_group": "I4/mcm", "property": "relaxed structure and ground state", "method": {"name": "RPBE", "program": "dft", "in_general": "The crystal is relaxed with density functional theory in a plane-wave PAW code, using RPBE, a GGA functional, with spin. DFT starts from a learned potential's guess (PET-MAD or PET-OMat) where that lies near the starting structure, and from the starting structure too where the guess goes far. A few collinear magnetic orders are tried wherever a moment survives, and the relaxation keeps the starting symmetry unless such an order lowers it. All this is at 0 K, for perfectly ordered crystals, without zero-point energy, spin–orbit coupling, a Hubbard U or long-range dispersion forces."}, "structure": {"cell": {"a": 10.272, "c": 5.195}, "sites": [["Nb", "4b", 0, 0.5, 0.25], ["Nb", "16k", 0.0756, 0.2226, 0], ["Ge", "4a", 0, 0, 0.25], ["Ge", "8h", 0.1656, 0.6656, 0]], "relaxed_in": "RPBE", "starting_structure": "a calculated one from the Materials Project", "before_relaxation": {"space_group": "I4/mcm", "cell": {"a": 10.213, "c": 5.162}, "sites": [["Nb", "4b", 0, 0.5, 0.25], ["Nb", "16k", 0.0757, 0.2223, 0], ["Ge", "4a", 0, 0, 0.25], ["Ge", "8h", 0.1652, 0.6652, 0]]}}, "values": {"volume_Å3_per_atom": 17.13, "density_g_per_cm3": 8.27, "formation_energy_eV_per_atom": -0.465, "band_gap_eV": 0.0, "magnetic_order": "none"}, "notes_on_the_results": {"notes": ["Relaxed Nb₅Ge₃: space group I4/mcm, 16 atoms in the primitive cell, 17.13 Å³ per atom, 8.27 g/cm³", "Neighbours: Nb1 has 10 Nb (2 at 2.60 and 8 at 3.23 Å) and 4 Ge at 2.73 Å. Nb2 has 6 Ge at 2.72 to 2.99 Å and 9 Nb at 2.93 to 3.41 Å. Ge1 has 2 Ge at 2.60 Å and 8 Nb at 2.74 Å. Ge2 has 10 Nb (2 at 2.72, 4 at 2.73 and 4 at 2.99 Å).", "Formation energy: −0.465 eV per atom, from bcc Nb (space group Im-3m) and Ge (space group Fd-3m).", "Magnetism: no moments. No lower state came from starting with parallel spins.", "Band gap (RPBE): none, so it is a metal. The density of states at the Fermi level, averaged over about 0.1 eV, is 0.49 per eV per atom."]}, "run_times": {"this_calculation": ["RPBE single point, 5 runs (16 atoms): from 8 s (160 k-points, light settings) to 14 s (160 k-points, spin-polarised, light settings) on 4 vCPUs (AMD EPYC), summing to 59 s.", "RPBE relaxation (16 atoms, 160 k-points, 5 steps): 14 s on 16 vCPUs (AMD EPYC).", "RPBE single point with band energies (16 atoms, 160 k-points, bands at 129 k-points): 29 s on 16 vCPUs (Intel Xeon).", "Together these used 15 vCPU-minutes."]}}